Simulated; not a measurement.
{"formula": "Cs2AgBiBr6", "space_group": "Fm-3m", "property": "the gap and the moments in HISS, a hybrid with two range separations", "method": {"name": "a middle-range hybrid, starting from the crystal as relaxed in r²SCAN+rVV10", "program": "dft", "run_in": "HISS", "in_general": "HISS has exact exchange only at middle range (Lucero et al., 2012). Spin–orbit coupling and zero-point motion are left out. Allowing for those, in our tests it usually beat HSE06 in main-group semiconductors above 1.5 eV (tetrahedral ones mostly within 0.3), copper and silver halides, and wide-gap ionic crystals, though there it stays too narrow. Narrower gaps were too wide, and transition-metal oxides' by up to 3 eV. The DFT code gives the levels and the moments, and our own scripts find the band edges among them.", "caveats": ["Spin–orbit coupling, which is left out, may narrow this gap. In our tests on 266 insulators with bismuth, pooled over methods from PBE and r²SCAN to hybrids and G₀W₀, it took 0.45 eV off the gap in the median, and up to 1.7.", "The authors of HISS fitted its three parameters partly to the band gaps of a small set of solids, and this crystal may have been among them."]}, "notes": ["The DFT code calculated the crystal as relaxed in r²SCAN+rVV10, with no atom moved, in HISS, which has exact exchange only at middle range, on PBE: at most 36%, where two electrons are 0.8 Å apart, and none where they meet or are far apart."], "structure": {"cell": {"a": 11.236}, "sites": [["Cs", "8c", 0.25, 0.25, 0.25], ["Ag", "4a", 0, 0, 0], ["Bi", "4b", 0.5, 0.5, 0.5], ["Br", "24e", 0.2472, 0, 0]], "relaxed_in": "r²SCAN+rVV10", "starting_structure": "a calculated one from the Materials Project"}, "values": {"band_gap_by_HISS_in_eV": 2.43, "excess_of_the_least_direct_gap_over_the_band_gap_by_HISS_in_eV": 1.14}, "notes_on_the_results": {"notes": ["Band gap (HISS): 2.43 eV, indirect, from X to L. The least direct gap is 3.57 eV, at a point near k = (0.73, 0.52, 0.26). Spin–orbit coupling, which is left out, may narrow this gap. In our tests on 266 insulators with bismuth, pooled over methods from PBE and r²SCAN to hybrids and G₀W₀, it took 0.45 eV off the gap in the median, and up to 1.7. r²SCAN+rVV10's own gap is 1.60 eV, and its least direct gap is 2.68 eV. Here k is in the reciprocal axes of the conventional cell."]}, "run_times": {"this_calculation": ["HISS single point with band energies (10 atoms, 3×3×3 k-mesh, bands at 4 k-points): 61 s on 16 vCPUs (AMD EPYC)."]}}